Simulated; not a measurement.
{"formula": "TaSeBr", "space_group": "C2/m", "property": "electric field gradients and quadrupole couplings", "method": {"name": "r²SCAN+rVV10", "program": "dft", "known_error": "In our tests on 74 crystals, 83 quadrupole couplings of various elements lay typically 10% from the measured ones, and within 25% four times in five, though small ones can be far off."}, "notes": ["The gradients are for atoms at rest. Vzz is the tensor's principal value of largest size. A coupling is the size of eQVzz/h, for the isotope's tabulated quadrupole moment Q (Stone, IAEA, INDC(NDS)-0833, 2021).", "Spin–orbit coupling is left out, which can move the gradients at and beside Ta. In our tests it moved some heavy elements' by next to nothing, and Bi's in Bi₂Se₃ by over half."], "caution": "Some of these results are doubtful; see the notes after them.", "structure": {"cell": {"a": 14.409, "b": 3.397, "c": 6.243, "beta": 112.96}, "sites": [["Ta", "4i", 0.2452, 0, 0.3128], ["Se", "4i", 0.3928, 0, 0.7112], ["Br", "4i", 0.1418, 0, 0.8219]], "relaxed_in": "r²SCAN+rVV10", "starting_structure": "a guess, made by putting other elements into another crystal's structure, and relaxing or resizing it with learned potentials"}, "values": {"sites": {"Ta": {"Vzz_1e21_V_per_m2": -7.82, "asymmetry": 0.01, "isotope": "181Ta", "quadrupole_coupling_size_MHz": 600, "highest_NQR_line_MHz": 128}, "Se": {"Vzz_1e21_V_per_m2": 2.97, "asymmetry": 0.29}, "Br": {"Vzz_1e21_V_per_m2": 11.0, "asymmetry": 0.54, "Vzz_axis": "at 42° to its shortest bond (to Ta)", "isotope": "79Br", "quadrupole_coupling_size_MHz": 81.8, "highest_NQR_line_MHz": 42.9}}}, "ground_state": {"method": "r²SCAN+rVV10", "program": "dft", "energy_above_hull_meV_per_atom": 18, "magnetic_order": "none"}, "notes_on_the_results": {"notes": ["By Löwdin's projections, Br's p orbital along the axis of Vzz holds 1.69 electrons, and the two across it 1.78 each on average. These counts move charge from anions to cations, so they compare only between sites with like neighbours, and to about 0.03 electron. In our tests an imbalance of under 0.2 electron followed the gradient poorly.", "At Ta and Se, a coarser mesh of k-points may change the gradient by up to a quarter, or by 0.04 × 10²¹ V/m² where it is small."]}, "run_times": {"this_property": ["r²SCAN+rVV10 single point with electric field gradients, 2 runs (6 atoms): 21 s (1,440 k-points) and 34 s (3,000 k-points) on 16 vCPUs (Intel Xeon).", "r²SCAN+rVV10 single point (6 atoms, 648 k-points): 14 s on 16 vCPUs (Intel Xeon).", "Together these used 18 vCPU-minutes."]}}